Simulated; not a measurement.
{"film": "amorphous In–Ga–Zn oxide (In:Ga:Zn = 3:1:1)", "defect": "one added H", "method": "Plane-wave PAW DFT in VASP 6.6.1, with the potentials In_d, Ga_d_GW, Zn, O and H, at 450 eV, in a periodic amorphous cell of about 72 metal atoms, made self-consistent at the one k-point (¼, ¼, ¼). Each run begins with a rough one in PBEsol, which in a charged cell gives a BRMIX warning, as it starts from neutral atoms. Every run is a single point at a structure that r²SCAN relaxed in our DFT code, in a cell that a learned potential had quenched. A defect's structure is a minimum from a search about one site. It needn't be the lowest there, nor its charge the stable one. The cell has one defect for about 100 O, and a uniform background cancels any charge. Its O are matched to the perfect film's by the least movement, which also names any vacant site, and a distance from the defect is from the nearest of that site and its H. The O K edge is the absorption of X-rays by one O's 1s electron, in the dipole approximation, as the mean of three polarisations. The cell is made self-consistent, without spin, with a whole 1s electron or half of one taken from that O and from the cell, in the meta-GGA r²SCAN or LAK. With that density held, the empty levels are found at four special k-points. A line's energy is its level, plus the cost in total energy of the whole hole in the same functional, plus one constant for each method, which puts crystalline ZnO's highest peak at 537.6 eV, the median of seven published spectra, which span 1.1 eV. Lines are Gaussians, 1 eV wide at half height, and there are no vibrations or excitations of a second electron. Everything is for 528 to 548 eV. The edge is where the cross-section first reaches 0.25 Mb, the mean energy is weighted by it, and a peak is a maximum that stands out by 3% of the highest. An initial-state shift is the depth of r²SCAN's 1s level with no hole, less the mean in the perfect cell. For that, the levels of the half of the atoms that lie furthest from the defect are aligned with the perfect cell's. The O is the hydroxyl's, or at a vacancy the one within 4 Å whose level the vacancy changes most, up or down. It's compared with the O at the same site of the perfect film. A film's spectrum would be the mean over all its O. The initial-state shifts aren't corrected for the charged defect's periodic images or background. In, Ga and Zn count as bonded to O within 2.65, 2.35 and 2.5 Å, and to H within 2.45, 2.2 and 2.25, and H to O within 1.3.", "film's_making": "The film is modelled by 8 cubic, periodic and stoichiometric cells of 168 atoms, with no surface and no hydrogen of their own. A learned potential cooled each from a melt, at 10 K/ps from 1,900 to 700 K, at no pressure. r²SCAN relaxed the cells to zero pressure, though a cube keeps a shear stress of about 1 GPa, and aged them: it put a vacancy (neutral, and +2) or a proton at each O, or a hydride beside each metal atom, relaxed, undid that and relaxed again, and kept any form that was over 0.04 eV lower with no O–O or metal–metal bond. A wider search can still find lower ones. A sputtered or ALD film isn't made so, and its structure may differ.", "known_errors": "At three sites in r²SCAN with a whole hole, a 3×3×3 mesh in place of the four k-points changed the cross-section by 1% on average, and moved the edge and peaks by at most 0.1 eV, though a faint peak can come or go. No larger cell was tried, and no second code has repeated a spectrum.", "lab_check": "Six measured peaks of crystalline β-Ga₂O₃, In₂O₃ and Mg(OH)₂ were compared with our nearest ones. On the scale that we had fixed beforehand, from the highest peaks of ZnO and MgO, r²SCAN's with a whole hole were 1.0 eV off on average, or 30% of the peaks' spacing, which misses our bar of 15%. That matched different peaks of MgO, so after seeing the spectra we set the scale here on ZnO alone. On it the miss is 0.5 eV (15%) with a whole hole in either functional, which is no fresh test. Half a hole does as well on the oxides, but gives no separate first peak in the hydroxide. The heights weren't checked, and we found no measured spectrum of a film like these or of a defect.", "series": "O K edges: added H atoms in amorphous In–Ga–Zn oxide (In:Ga:Zn = 3:1:1)", "cell": {"name": "cell 5, site 126", "atoms_with_no_defect": "In42 Ga14 Zn14 O98", "side_Å": 13.07, "film's_density_g/cm³": 6.27}, "charge": "+1", "hydrogen_is": "a hydroxyl", "atoms_within_4_Å_of_the_defect_or_described_below,_by_their_numbers_in_this_cell,_xyz_in_Å": "H 168: 0.00 0.00 0.00; O 126: -0.87 0.44 0.18; O 120: 1.32 -0.90 -0.40; Zn 63: 0.80 0.00 -2.10; In 37: -0.01 1.78 1.68; In 36: -2.19 -0.97 -0.88; Ga 50: 0.29 -2.51 -0.49; O 129: -0.52 -1.46 -2.08; O 118: 0.24 1.88 -1.93; O 116: 1.86 2.02 0.64; In 26: 2.77 0.03 0.68; O 134: 0.19 0.01 2.90; In 0: -1.83 2.30 -1.06; O 132: -1.53 -2.79 -0.01; Ga 55: 1.36 2.99 -0.85; O 145: -0.45 3.38 0.17; O 151: -3.49 0.44 0.02; O 162: 1.04 -3.22 1.16; O 130: -2.66 0.86 -2.35; O 135: -2.18 1.73 2.43; O 113: 2.81 0.83 2.63", "O": "atom 126", "is": "a hydroxyl's O", "neighbours_(and_how_many_O_each_metal_has)": "In at 2.18 Å (6 O), In at 2.21 Å (6 O), In at 2.44 Å (6 O); H at 0.994 Å", "from_the_defect_Å": 0.99, "in_the_perfect_film": "In at 2.09 Å (6 O), In at 2.12 Å (6 O), In at 2.15 Å (6 O)", "moved_from_there_Å": 0.29, "initial-state_shift_in_r²SCAN_eV": 0.58, "of_which_the_change_from_the_perfect_film_eV": 1.24, "absorption_in_the_perfect_film": {"cross-section_in_Mb_at_every_0.5_eV_from_528_eV": {"r²SCAN, whole hole": "0.00 0.00 0.00 0.00 0.02 0.06 0.15 0.31 0.57 0.91 1.08 0.90 0.65 0.54 0.48 0.44 0.45 0.49 0.56 0.66 0.81 0.93 0.91 0.75 0.66 0.62 0.57 0.53 0.45 0.39 0.37 0.35 0.34 0.33 0.31 0.29 0.27 0.26 0.26 0.26 0.28", "r²SCAN, half a hole": "0.00 0.00 0.01 0.02 0.05 0.11 0.20 0.33 0.54 0.87 1.13 1.01 0.79 0.66 0.56 0.49 0.50 0.56 0.61 0.72 0.89 1.05 1.04 0.94 0.89 0.84 0.80 0.67 0.54 0.48 0.47 0.46 0.45 0.41 0.38 0.34 0.32 0.30 0.28 0.29 0.33", "LAK, whole hole": "0.00 0.00 0.00 0.01 0.02 0.07 0.16 0.32 0.58 0.90 1.04 0.86 0.62 0.53 0.47 0.43 0.45 0.48 0.53 0.63 0.78 0.88 0.86 0.73 0.64 0.60 0.57 0.53 0.45 0.40 0.37 0.35 0.33 0.33 0.31 0.28 0.26 0.25 0.25 0.25 0.28"}, "peaks_in_eV_(and_Mb)": {"r²SCAN, whole hole": "533.0 (1.08), 538.7 (0.94)", "r²SCAN, half a hole": "533.1 (1.13), 538.7 (1.07)", "LAK, whole hole": "532.9 (1.04), 538.7 (0.89)"}, "edge_eV": {"r²SCAN, whole hole": 531.34, "r²SCAN, half a hole": 531.23, "LAK, whole hole": 531.31}, "mean_energy_eV": {"r²SCAN, whole hole": 538.24, "r²SCAN, half a hole": 538.43, "LAK, whole hole": 538.23}}, "absorption_with_the_defect": {"cross-section_in_Mb_at_every_0.5_eV_from_528_eV": {"r²SCAN, whole hole": "0.00 0.00 0.00 0.00 0.00 0.00 0.00 0.01 0.02 0.07 0.19 0.39 0.66 0.86 0.82 0.65 0.61 0.70 0.82 0.97 1.06 1.19 1.29 1.11 0.92 0.84 0.75 0.66 0.58 0.49 0.41 0.37 0.33 0.30 0.31 0.37 0.41 0.40 0.36 0.33 0.30", "r²SCAN, half a hole": "0.00 0.00 0.00 0.00 0.00 0.00 0.01 0.02 0.05 0.12 0.21 0.36 0.59 0.78 0.77 0.62 0.55 0.55 0.56 0.60 0.71 0.97 1.27 1.40 1.35 1.20 1.09 1.04 0.96 0.80 0.64 0.51 0.42 0.38 0.42 0.49 0.51 0.47 0.45 0.41 0.35", "LAK, whole hole": "0.00 0.00 0.00 0.00 0.00 0.00 0.00 0.00 0.02 0.06 0.16 0.34 0.58 0.81 0.84 0.70 0.63 0.70 0.81 0.98 1.08 1.12 1.21 1.09 0.92 0.82 0.74 0.65 0.57 0.49 0.42 0.38 0.34 0.31 0.30 0.35 0.40 0.41 0.37 0.33 0.30"}, "peaks_in_eV_(and_Mb)": {"r²SCAN, whole hole": "534.6 (0.87), 538.9 (1.29), 546.1 (0.42)", "r²SCAN, half a hole": "534.7 (0.80), 539.5 (1.41), 545.8 (0.51)", "LAK, whole hole": "534.8 (0.86), 539.0 (1.21), 546.2 (0.41)"}, "edge_eV": {"r²SCAN, whole hole": 533.17, "r²SCAN, half a hole": 533.14, "LAK, whole hole": 533.28}, "mean_energy_eV": {"r²SCAN, whole hole": 539.43, "r²SCAN, half a hole": 540.04, "LAK, whole hole": 539.48}}, "change_from_the_perfect_film_eV": {"edge": {"r²SCAN, whole hole": 1.82, "r²SCAN, half a hole": 1.91, "LAK, whole hole": 1.97}, "mean energy": {"r²SCAN, whole hole": 1.19, "r²SCAN, half a hole": 1.62, "LAK, whole hole": 1.24}}, "run_times": ["r²SCAN ground state, with core levels and field gradients, in VASP, 2 runs (168 to 169 atoms): 698 to 1,169 s each on 16 vCPUs (AMD EPYC, Intel Xeon).", "r²SCAN single point with a core hole, and its absorption at that density, in VASP, 2 runs (168 to 169 atoms): 1,865 to 3,010 s each on 16 vCPUs (AMD EPYC, Intel Xeon).", "r²SCAN single point with half a core hole, and its absorption at that density, in VASP, 2 runs (168 to 169 atoms): 2,824 to 2,898 s each on 16 vCPUs (AMD EPYC).", "LAK single point with a core hole, and its absorption at that density, in VASP, 2 runs (168 to 169 atoms): 2,023 to 2,694 s each on 16 vCPUs (AMD EPYC, Intel Xeon).", "LAK ground state, with core levels and field gradients, in VASP, 2 runs (168 to 169 atoms): 783 to 1,102 s each on 16 vCPUs (AMD EPYC, Intel Xeon)."]}